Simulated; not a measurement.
{"formula": "Ba2NiPaO6", "space_group": "Fm-3m", "property": "Bader charges", "method": {"name": "r²SCAN+U (U = 2.4 eV on Ni), with Bader's analysis of the density", "program": "our DFT code", "known_error": "In our tests on over 100 crystals, our DFT code's and VASP's mean charges of an element differed by 0.01 e in the median, and by about 0.3 e at most, in perchlorates, where our DFT code's match a calculation with all the electrons."}, "notes": ["A Bader charge is not an oxidation state: in a salt it's usually smaller, and in an alloy it also counts how the atoms share the space.", "Our own script averages the atoms' charges, and gives any maximum of the density on a bond between two like atoms of a non-metal or metalloid to those atoms.", "Electrons between the atoms, as in an electride, count as an atom's unless the density has a maximum there.", "The values leave out spin–orbit coupling.", "The remaining notes are on the crystal's structure and ground state.", "Few compounds of Pa have been made, so a missing competing phase is likelier than usual.", "r²SCAN+U can choose the wrong magnetic order, or give one to a crystal that really has none."], "caution": "The crystal's structure or ground state is in some doubt; see the notes after the results.", "values": {"mean_charges_e": {"Ba": 1.59, "Ni": 1.42, "Pa": 2.82, "O": -1.24}, "mean_basin_volumes_Å3": {"Ba": 22.2, "Ni": 8.2, "Pa": 14.6, "O": 13.0}}, "structure": {"cell": {"a": 8.342}, "sites": [["Ba", "8c", 0.25, 0.25, 0.25], ["Ni", "4a", 0, 0, 0], ["Pa", "4b", 0.5, 0.5, 0.5], ["O", "24e", 0.2429, 0, 0]], "relaxed_in": "r²SCAN+U (U = 2.4 eV on Ni)", "starting_structure": "a calculated one from the Alexandria database"}, "ground_state": {"method": "r²SCAN+U", "program": "our DFT code", "energy_above_hull_meV_per_atom": 20, "magnetic_order": "ferromagnetic"}, "notes_on_the_results": {"notes": ["The remaining notes are on the crystal's structure and ground state.", "The crystal comes out as a metal with its U, which suits insulators: a U favours moments, and an order of charges or orbitals that would open a gap can be missed."]}, "run_times": {"this_property": ["Our DFT code, r²SCAN+U single point with Bader charges (10 atoms, 864 k-points, spin-polarised): 81 s on 4 vCPUs (Intel Xeon)."]}}